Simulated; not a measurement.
{"formula": "Y2MnCrO6", "space_group": "P2_1/c", "property": "orbital make-up of the electronic states", "method": {"name": "r²SCAN+U (U = 1.7 eV on Mn and 1 eV on Cr), with Löwdin's projections of the states", "program": "our DFT code", "known_error": "In our tests on eleven compounds of Cr to Ni, VASP's U, which acts on other orbitals than our DFT code's, gave the d states 1 to 9 points more of the valence edge, in one made the lowest empty state another band's, and moved the d states' centre up by up to 0.4 eV and the anion's p down by up to 0.6 in the five where those were compared, while another choice of orbitals often changes a share by 10 to 60% of itself."}, "notes": ["Our DFT code projects the states on free atoms' orbitals, made orthogonal by Löwdin's method, and our own script averages over energy, so counts and shares are approximate.", "A shell's centre is the mean energy of the middle 80% of its filled states, over all its element's atoms, and its marks are the means around their 10% and 90% points. Its count includes its share of the bonds, so a formally empty shell has one too.", "What a shell has below the lowest energy that is counted, as in the 2s bands of N, O and F, is left out, so its count can be short.", "Energies are from the valence-band top, and states are counted down to −12 eV. A shell may have gaps between its marks, so its centre is a mean and needn't be a level. Weight in a distant band can pull a mark far out, and the centre too.", "The U lowers the filled states of the shell that it acts on and raises the empty ones, so these figures depend on its size.", "The shares of the highest filled and the lowest empty state are means over any states that are degenerate with them. Those within 0.3 eV can differ, since a flatter band nearby can outweigh that state.", "The rest of the states lies in shells that aren't named, such as most elements' outer s, or in no orbital, as between the atoms. Most metals' empty p shells aren't projected on, so their neighbours' counts and shares take in part of that weight.", "The d shell of Y is wide enough to take in part of the neighbours' states, so its weight in the filled states can be too high.", "The remaining notes are on the crystal's structure and ground state.", "In our tests on oxides, the gap in r²SCAN with a U missed measured ones by 0.5 eV on average, and was about as often too wide as too narrow.", "r²SCAN+U can choose the wrong magnetic order, or give one to a crystal that really has none."], "caution": "The crystal's structure or ground state is in some doubt; see the notes after the results.", "values": {"filled_shells": {"Y 4d": {"electrons_per_atom": 1.2, "centre_eV": -4.27, "lower_mark_eV": -6.0, "upper_mark_eV": -2.3}, "Mn 3d": {"electrons_per_atom": 4.9, "centre_eV": -4.05, "lower_mark_eV": -6.2, "upper_mark_eV": -1.2}, "Cr 3d": {"electrons_per_atom": 4.1, "centre_eV": -2.88, "lower_mark_eV": -5.5, "upper_mark_eV": -0.9}, "O 2p": {"electrons_per_atom": 5.0, "centre_eV": -3.78, "lower_mark_eV": -5.8, "upper_mark_eV": -1.9}}, "shares_within_0.3_eV_of_the_valence_band_top_percent": {"O 2p": 45, "Mn 3d": 43, "Cr 3d": 4, "Y 4d": 2, "the rest": 5}, "shares_within_0.3_eV_of_the_conduction_band_bottom_percent": {"Mn 3d": 50, "O 2p": 33, "Cr 3d": 7, "Y 4d": 3, "the rest": 8}, "shares_of_the_highest_filled_state_percent": {"O 2p": 48, "Mn 3d": 42, "Cr 3d": 4, "Y 4d": 1, "the rest": 5}, "shares_of_the_lowest_empty_state_percent": {"Mn 3d": 51, "O 2p": 31, "Cr 3d": 7, "Y 4d": 3, "the rest": 8}}, "structure": {"cell": {"a": 7.511, "b": 5.257, "c": 5.641, "beta": 90.42}, "sites": [["Y", "4e", 0.2503, 0.0184, 0.4263], ["Mn", "2a", 0, 0, 0], ["Cr", "2b", 0.5, 0, 0], ["O", "4e", 0.0549, 0.203, 0.6792], ["O", "4e", 0.2506, 0.6108, 0.5373], ["O", "4e", 0.4448, 0.193, 0.698]], "relaxed_in": "r²SCAN+U (U = 1.7 eV on Mn and 1 eV on Cr)", "starting_structure": "a calculated one from the Materials Project"}, "ground_state": {"method": "r²SCAN+U", "program": "our DFT code", "energy_above_hull_meV_per_atom": 9, "magnetic_order": "antiferromagnetic"}, "notes_on_the_results": {"notes": ["The remaining notes are on the crystal's structure and ground state.", "The electrons with a U may settle in several states, and this is the lowest that a search found in this cell."]}, "run_times": {"this_property": ["Our DFT code, r²SCAN+U single point with density of states (40 atoms, 75 k-points, 440-point k-mesh for the density of states, spin-polarised): 5.2 min on 16 vCPUs (Intel Xeon)."]}}